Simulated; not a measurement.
{"formula": "Ir2S3", "space_group": "Pbcn", "property": "point defect", "of": {"defect": "Cl on S's site", "site": ["S", "8d", 0.1502, 0.1093, 0.391]}, "method": {"name": "r²SCAN supercell at one k-point, searched from several starting structures in PBEsol, corrected for its size, and set against HSE06's band edges", "program": "VASP 6.6.1, with our DFT code for the band edges and the permittivity, and pydefect 0.10.1 for the correction", "known_error": "Twenty donors' levels were 0.15 eV from measured ones on average, but the seven deeper than 0.1 eV were 0.4 off and the worst 1.4; formation energies were 0.5 eV off for Schottky and Frenkel pairs, nearly all in halides, and a like calculation of neutral oxygen vacancies was 0.8 eV off."}, "notes": ["Charges from +1 to −1 were calculated, in a supercell of 80 atoms whose images lie 12.1 Å apart. There, at one mean-value k-point, away from Γ, VASP relaxed nine defect structures with PBEsol, and then, with r²SCAN, the best at each charge that the defect held. A relaxation stops, often at its first step in the second functional, once it is predicted to gain under 4 meV more in the first or 8 meV in the second, and that gain is counted. One that runs out of steps may have up to 50 meV left. The size correction (after Kumagai and Oba) uses a static permittivity of 16.7 to 18.4 by axis. Of two sites it is on the one that is lowest at a charge of +1, by 0.01 eV in PBEsol. Its other charges were started only there, and on another site its levels may differ.", "Cl₂ is taken as no richer than at 1000 K and 1 bar, and all else is at 0 K.", "Only the nearest neighbours are listed, so longer bonds may be left out."], "caution": "Some of these results are doubtful; see the notes after them.", "structure": {"cell": {"a": 8.502, "b": 6.027, "c": 6.167}, "sites": [["Ir", "8d", 0.1078, 0.2493, 0.0297], ["S", "4c", 0, 0.5452, 0.25], ["S", "8d", 0.1502, 0.1093, 0.391]], "relaxed_in": "r²SCAN", "starting_structure": "a calculated one from the Materials Project"}, "values": {"host_band_gap_eV": 1.78, "stable_charges": [1, 0], "further_charges_may_be_stable": true, "transition_levels": [{"charges": "+1/0", "above_valence_band_eV": 1.62, "below_conduction_band_eV": 0.16}], "formation_energy_with_fermi_level_at_valence_band_top_eV": {"+1": 0.91, "0": 2.53}, "formation_energy_with_fermi_level_in_mid_gap_eV": 1.8, "growth_for_these_energies": {"favours_the_defect": "most", "chemical_potentials_from_elements_at_0_K_eV": {"Cl": -1.2, "S": -0.84}, "in_equilibrium_with": ["Cl₂ gas at 1000 K and 1 bar", "elemental Ir"]}, "unpaired_electrons": {"+1": 0, "0": 1}}, "ground_state": {"method": "r²SCAN", "program": "our DFT code", "energy_above_hull_meV_per_atom": 0, "magnetic_order": "none"}, "notes_on_the_results": {"notes": ["Aligned by the mean electrostatic potential, HSE06's valence-band top lies 0.42 eV below r²SCAN's, and its conduction-band bottom 0.32 eV above r²SCAN's, whose gap is 1.04 eV with the supercell's settings. These values leave out spin–orbit coupling, which narrows the ground state's gap by 0.04 eV. Unless it is said below, a deep level stays put while those edges move, so its depth changes by that edge's shift.", "At a charge of 0 the electron has a wide orbital made of the band's own states, so that electron's energy is counted from the conduction-band bottom, and moves with it from r²SCAN to HSE06.", "At a charge of +1, it has 4 Ir at 2.40 to 2.52 Å, where S had 4 Ir at 2.35 to 2.41 Å. At a charge of 0, with one unpaired electron and 45% of the atoms' spin on three Ir, it has 4 Ir at 2.41 to 2.59 Å, where S had 4 Ir at 2.35 to 2.41 Å.", "The following capture's numbers are only for information, and aren't settled, since a carrier has a wide orbital, which so small a cell confines. At a charge of 0 the defect can capture a hole from the valence-band top, which frees 1.62 eV. The atoms then move, by 0.8 amu^½ Å in mass-weighted distance, and give 0.04 eV to phonons, so the emission peaks at 1.58 eV. They relax too little within the cell for the phonons' energy to be told from noise, but by a classical estimate the band is 0.10 eV wide at half its height at 300 K. As it came, that energy is 31 meV, for a Huang–Rhys factor of 1.2, which is only for information. The two states' parabolas cross 17.3 eV up, which is the classical barrier to capture without light. Any error in HSE06's gap passes into these energies.", "This method has missed carriers that trap themselves on low-spin Co in its oxides, so it may miss one on Ir here, and a level near a band edge may in truth be deeper. At a charge of −1 the extra electrons spread widely from each of the search's usual starting structures that settled in PBEsol, whose conduction band lies too low. A DX centre isn't ruled out.", "With the Fermi level at the valence-band top, the formation energy is 4.38 eV at a charge of −1. By these runs that charge is never stable, and in a larger cell the defect may not keep it.", "Another form of this crystal is 1 meV per atom lower, so this one may be unstable to a distortion that this supercell can't hold.", "The remaining notes are on the crystal's structure and ground state.", "At its size, the gap in r²SCAN is typically 20 to 40% too narrow, by our tests, and can be under half the real one."]}, "run_times": {"this_property": ["Our DFT code, r²SCAN single point (20 atoms, 36 k-points): 16 s on 4 vCPUs (AMD EPYC).", "Our DFT code, HSE06 single point with band energies (20 atoms, 64 k-points, bands at 3 k-points): 4.0 min on 16 vCPUs (AMD EPYC).", "Our DFT code, r²SCAN single point with band energies (20 atoms, 64 k-points, bands at 4 k-points): 18 s on 4 vCPUs (AMD EPYC).", "Our DFT code, r²SCAN DFPT Γ-point phonons, permittivity and Born charges with their ground state (20 atoms, 72 k-points, further k-points of its own for the field's response): 2.4 min on 16 vCPUs (AMD EPYC).", "pydefect, finite-size charge corrections, 11 runs: 2 to 3 s each on 4 vCPUs, summing to 27 s.", "Its runs, timed or not, include those on the perfect crystal, and any on an element, but not those behind its hull of competing phases."]}}